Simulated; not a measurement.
{"formula": "SrNiAgGe", "space_group": "P4/nmm", "property": "plasma frequency and Fermi velocity", "method": {"name": "r²SCAN", "program": "The DFT code and BoltzTraP2 26.3.1", "known_error": "In our tests on 28 metals, its plasma frequencies missed the measured ones by 13% in the median and were mostly too high, most of all in the magnets Fe and FeSn, at 1.7 and 2.6 times the measured."}, "notes": ["BoltzTraP2 interpolated the bands from 1887 irreducible k-points. The sums over the Fermi surface are at 300 K, without spin–orbit coupling. The plasma frequency is Drude's, unscreened. All electrons are taken to have one mean free path λ, which isn't calculated. Correlations that make electrons heavier are left out."], "values": {"plasma_frequency_eV": 4.56, "rms_fermi_velocity_1e5_m_per_s": 5.05, "resistivity_times_mean_free_path_1e-16_ohm_m2": 13.0, "lowest_plasma_frequency_eV": 3.24, "highest_plasma_frequency_eV": 5.09, "resistivity_times_mean_free_path_along_best_axis_1e-16_ohm_m2": 10.7, "resistivity_times_mean_free_path_along_worst_axis_1e-16_ohm_m2": 22.6}, "structure": {"origin_choice": 2, "cell": {"a": 4.001, "c": 10.931}, "sites": [["Sr", "2c", 0.25, 0.25, 0.2502], ["Ni", "2a", 0.75, 0.25, 0], ["Ag", "2b", 0.75, 0.25, 0.5], ["Ge", "2c", 0.25, 0.25, 0.8904]], "relaxed_in": "r²SCAN", "starting_structure": "a calculated one from the Alexandria database"}, "ground_state": {"method": "r²SCAN", "program": "dft", "energy_above_hull_meV_per_atom": 89, "magnetic_order": "none"}, "notes_on_the_results": {"notes": ["The plasma frequency is 5.09 eV in the ab plane and 3.24 along c, with a root mean square of 4.56. On their own k-mesh, these sums have 0.68 states per eV and atom at the Fermi level.", "The resistivity times λ is 10.7 × 10⁻¹⁶ Ω m² in the ab plane and 22.6 along c, with a harmonic mean of 13.0."]}, "run_times": {"this_property": ["r²SCAN single point with band energies, 2 runs (8 atoms, 256 k-points): 18 s (bands at 50 k-points) and 27 s (bands at 126 k-points) on 4 vCPUs (Intel Xeon).", "r²SCAN single point with band energies, 8 runs (8 atoms, 256 k-points): from 7 s to 23 s (both of those: bands at 320 k-points) on 16 vCPUs, summing to 94 s.", "BoltzTraP2, band interpolation and Boltzmann transport, 5 runs (8 atoms, 5 bands): from 5 s (288 irreducible k-points) to 29 s (1,887 irreducible k-points) on 4 vCPUs (AMD EPYC), summing to 55 s.", "Together these used 32 vCPU-minutes."]}}